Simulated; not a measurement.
{"formula": "Re3B", "space_group": "Cmcm", "property": "the elastic constants, and the bulk, shear and Young's moduli", "method": {"name": "small strains, starting from the crystal as relaxed in LDA", "program": "our DFT code", "run_in": "LDA", "as_run": ["Our DFT code strained the relaxed crystal, in LDA."], "by_quantity": ["elastic constant C₁₁, elastic constant C₁₂, elastic constant C₁₃, elastic constant C₃₃, elastic constant C₄₄, elastic constant C₆₆: LDA; from a calculation that gave no moduli"], "in_general": "The cell is strained slightly along each independent direction, its atoms are relaxed, and the elastic constants are read from the stresses, in the ground state's own method and magnetic order. The moduli are Hill's means for a dense polycrystal at 0 K. They say how a perfect crystal gives at first, and nothing of when it yields or breaks. Our DFT code, VASP or ABINIT gives the forces and stresses, and our own scripts fit the constants to them. Outside our DFT code they also relax the atoms, and they correct VASP's stress for its cutoff.", "caveats": ["This is the usual orthorhombic Re₃B. A monoclinic form has been made under high pressure, of which we have no coordinates."]}, "notes": ["Our DFT code strained the relaxed crystal, in LDA."], "caution": "Some of these results are doubtful; see the notes after them.", "values": {"bulk_modulus_in_GPa": null, "shear_modulus_in_GPa": null, "Young's_modulus_in_GPa": null}, "structure": {"cell": {"a": 2.865, "b": 9.284, "c": 7.234}, "sites": [["Re", "4c", 0, 0.0754, 0.25], ["Re", "8f", 0, 0.3669, 0.0648], ["B", "4c", 0, 0.7544, 0.25]], "relaxed_in": "LDA", "starting_structure": "a measured one from the Crystallography Open Database"}, "notes_on_the_results": {"notes": ["Elastic constants in GPa (atoms relaxed under strains of about 2%, x along a and y in the plane of a and b): C₁₁ = 644, C₁₂ = 295, C₁₃ = 289, C₂₂ = 639, C₂₃ = 306, C₃₃ = 610, C₄₄ = −52.7, C₅₅ = 267, C₆₆ = 252.", "The crystal is mechanically unstable, and has no moduli: the strain ε₄ lowers its energy.", "A strain moves atoms by up to 0.10 Å, so a constant may depend on the strain's size."], "on_the_method": {"caveats": ["The crystal is mechanically unstable, and has no moduli: the strain ε₄ lowers its energy."]}}, "run_times": {"this_calculation": ["Our DFT code, LDA relaxation in a fixed cell for the elastic constants, 7 runs (8 atoms, 5,760 k-points): from 57 s (5 steps) to 5.5 min (7 steps) on 16 vCPUs, summing to 14 min.", "Our DFT code, LDA single point for the elastic constants (8 atoms, 5,760 k-points): 28 s on 16 vCPUs (Intel Xeon).", "Together these used 3.7 vCPU-hours."]}}